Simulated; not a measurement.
{"formula": "Cd3Zn2TeSe4", "space_group": "Imm2", "property": "second-order optical susceptibility", "method": {"name": "r²SCAN perturbation theory to third order, for the electrons at low frequency with the ions held, on the structure from r²SCAN+rVV10", "program": "The DFT code, with our own scripts for the figures over directions", "known_error": "In our tests on CdTe, ZnGeP₂, GaAs and ZnO, whose gaps in r²SCAN are under 1.5 eV, the largest entries were 1.2, 1.2, 1.35 and 3.2 times those measured with infrared light (ZnO's by Zu et al., arXiv:2304.14532), and a smaller entry was far rougher."}, "notes": ["The response has local fields but no excitons, and keeps r²SCAN's own gap, which is about 0.9 eV on its k-mesh, though a mesh can miss the band edges.", "d is half of χ⁽²⁾, in Voigt's notation with x, y and z along a, b and c. Symmetry, and Kleinman's at low frequency, gives the entries that aren't listed, and all change sign in the inverted crystal.", "A powder's d is Kurtz and Perry's root mean square over orientations, which ignores phase matching. The largest d is a size, without its sign.", "The values leave out spin–orbit coupling.", "The remaining notes are on the crystal's structure and ground state.", "Without spin–orbit coupling, a narrow gap in r²SCAN+rVV10 of a compound of Sb, Te, Hg or Tl can be too wide as well as too narrow."], "values": {"powder_d_pm_per_V": 26.8, "largest_d_with_pump_and_harmonic_polarised_alike_pm_per_V": 42.7, "light_polarised_for_that_d": "at θ = 54° from z and φ = 90° from x", "d_pm_per_V": {"d32": -36.0, "d31": 25.8, "d33": -5.43}, "refractive_indices_for_light_polarised": {"along a": 2.61, "along b": 2.647, "along c": 2.598}, "miller_ratio_pm_per_V": 0.134}, "structure": {"cell": {"a": 4.215, "b": 21.477, "c": 5.929}, "sites": [["Cd", "2a", 0, 0, 0], ["Cd", "4d", 0, 0.3863, 0.0332], ["Zn", "4d", 0, 0.2042, 0.0311], ["Te", "2b", 0, 0.5, 0.804], ["Se", "4d", 0, 0.1101, 0.8001], ["Se", "4d", 0, 0.2904, 0.7558]], "relaxed_in": "r²SCAN+rVV10", "starting_structure": "a calculated one, made by putting other elements into a structure from the Materials Project or the Crystallography Open Database and relaxing it with the learned potential PET-OMat"}, "ground_state": {"method": "r²SCAN+rVV10", "program": "dft", "energy_above_hull_meV_per_atom": 29, "magnetic_order": "none"}, "notes_on_the_results": {"notes": ["Miller's ratio is the powder's d over the cube of the mean linear susceptibility. The run bounds its own numerical error at 0.06 pm/V in an entry of d."]}, "run_times": {"this_property": ["r²SCAN DFPT Raman tensors and χ⁽²⁾ with their ground state (10 atoms, 48 k-points, 384-point k-mesh for the density and further k-points of its own for the field's response): 11 min on 16 vCPUs (AMD EPYC)."]}}